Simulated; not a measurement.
{"guest": "H", "face": "Mo(321)", "about": "H on the face and between the atoms under it. That bears on whether it gathers at the face of a growing film of Mo, or is buried in it. The face was cut from the crystal with a = 3.15 Å. It has narrow (110) terraces, between close-packed steps.", "coverage": "6 H atoms in the cell, or 10.8 on each nm². One goes under the face while the others stay on their sites.", "method": "Plane-wave PAW DFT in VASP 6.6.1, with its usual datasets at 450 eV. rev-vdW-DF2 made the structures, from the proposals of the learned potential PET-MAD. RPBE, BEEF-vdW and r²SCAN+rVV10 are single points on those, with all lengths scaled to each one's own lattice. The face is an ideal one, in a small cell with no other defect, and energies are electronic unless they say otherwise. The slab is Mo39, 9.9 Å thick with its lowest 12 atoms held, in a cell of 0.56 nm² by 23.6 Å. Its k-mesh is 3×3 for structures and 4×5 shifted for energies, which are extrapolated from a Gaussian smearing of 0.2 eV, and have a dipole correction. The slab's runs have no spin, and each state was tested for a magnet from one start in rev-vdW-DF2. Against rev-vdW-DF2's, lengths are +0.9% in RPBE, +0.6% in BEEF-vdW, +0.0% in r²SCAN+rVV10. A depth is measured from the surface that a ball of radius 4 Å traces as it rolls over the film's nuclei. An atom is on the face where that is negative, shallow down to 2.15 Å, and deep from there to 4.3 Å.", "search": "PET-MAD relaxed 64 layers on the lone atom's sites, and DFT 3 of them. The layer is the lowest whose atoms all stay apart and on the face. The atom that goes under is PET-MAD's most weakly bound, among those whose removal moves no other by over 0.9 Å, if there are any. PET-MAD relaxed 480 starts of that atom, on the face and under it, and found 113 minima that leave the other atoms on their sites. DFT relaxed the lowest few of each zone, and also started in up to three shallow holes where PET-MAD has no minimum. A zone's state is the lowest that ended there. Any structure in which whole planes of the film had slid was set aside, even if lower, since these values are for the unfaulted film. PET-MAD then tried 96 bands between near minima, and 48 pushes of the atom. A top is the highest saddle that DFT converged on the lowest route that was found between two states, and was followed down on both sides. A route may begin at any site on the face whose depth is less than −0.8 Å, since moves along the face are taken to be easier. A lower state or route may exist, and a hop this near the face needn't have the bulk's barrier.", "known_errors": ["Our check against measurements, mostly quoted ones, had only lone atoms in pure metals, with no halogen and only two on a lattice site. It added the interstitials' zero-point energies. For the deepest H's energy against the enthalpy of solution in the bulk, in 14 cases (H), rev-vdW-DF2 was off by a mean 0.11 eV (24% of their mean size), and by 21% in the changes between them, which met our mark. The first figure is 42% in RPBE, 52% in BEEF-vdW and 23% in r²SCAN+rVV10. For the face's state against the deepest, beside the enthalpy of segregation, in 15 cases (C, S, Si and H), rev-vdW-DF2 was off by a mean 0.29 eV (23% of their mean size), and by 56% in the changes between them, which missed our mark. The first figure is 25% in RPBE, 25% in BEEF-vdW and 30% in r²SCAN+rVV10. Those on a lattice site were off by 0.70 eV (50%) and 0.75 eV (79%), against measurements that we had marked beforehand as weak.", "For the barriers against measured ones, most of which are of diffusion in the bulk and were set beside the inner hop's, in 15 cases (C, H, N and O), rev-vdW-DF2 was off by a mean 0.24 eV (18% of their mean size), and by 34% in the changes between them, which missed our mark. The first figure is 17% in RPBE, 19% in BEEF-vdW and 19% in r²SCAN+rVV10.", "In random samples, the differences between a case's states and tops moved by a mean 0.01 eV (1% of their mean size) and at most 0.10 eV, in 174 cases, with two more k-points each way in rev-vdW-DF2. Lone atoms' formation energies then moved by a mean 0.01 eV (1% of their mean size) and at most 0.14 eV, in 171 cases. The Bader charges' grid wasn't tested.", "Our DFT code, a second code with its own datasets, differed on the energies between states and tops by a mean 0.02 eV (1% of their mean size) and at most 0.14 eV, in 122 cases, and in r²SCAN+rVV10 by a mean 0.02 eV (1% of their mean size) and at most 0.15 eV, in 122 cases. It didn't repeat the formation energies.", "On lattice sites, a larger slab moved those differences in rev-vdW-DF2 by a mean 0.11 eV (13% of their mean size) and at most 0.53 eV, in 18 cases, and the formation energies by a mean 0.09 eV (5% of their mean size) and at most 0.59 eV, in 20 cases.", "Between the atoms, a larger slab moved those differences in rev-vdW-DF2 by a mean 0.08 eV (4% of their mean size) and at most 0.37 eV, in 9 cases, and the formation energies by a mean 0.05 eV (4% of their mean size) and at most 0.20 eV, in 9 cases.", "With three times the starts, on the same potential, 1 of 119 states and 1 of 15 tops were new or over 0.05 eV lower."], "states": {"on the face": {"mean_formation_energy_eV": {"from": "½ H2, in the gas", "rev-vdW-DF2": -0.73, "RPBE": -0.61, "BEEF-vdW": -0.6, "r²SCAN+rVV10": -0.84, "range": "0.24 eV, 35% of their mean size", "signs": "agree"}, "in_rev-vdW-DF2": {"depth_Å": -1.32, "height_over_the_clean_face's_outermost_atoms_Å": 0.04, "nearest_neighbours_Å": {"Mo": [1.93, 2.0, 2.03]}, "nearest_other_guest_Å": 2.73, "bader_charge_e": -0.42, "largest_move_of_a_film_atom_Å": 0.13, "strain_energy_of_the_film_without_its_guests_on_the_structures_mesh_eV": 0.26, "wavenumbers_cm-1": "811 887 1165"}}, "shallow": {"energy_over_that_on_the_face_eV": {"rev-vdW-DF2": 1.08, "RPBE": 1.04, "BEEF-vdW": 1.08, "r²SCAN+rVV10": 1.12, "range": "0.08 eV, 7% of their mean size", "signs": "agree"}, "in_rev-vdW-DF2": {"depth_Å": 0.07, "height_over_the_clean_face's_outermost_atoms_Å": -0.72, "nearest_neighbours_Å": {"Mo": [1.8, 1.81, 1.82, 1.96], "H": [2.17]}, "nearest_other_guest_Å": 2.17, "bader_charge_e": -0.49, "largest_move_of_a_film_atom_Å": 0.28, "strain_energy_of_the_film_without_its_guests_on_the_structures_mesh_eV": 0.61, "wavenumbers_cm-1": "761 1464 1758", "it_and_its_neighbours_Å": "H 0.00 0.00 -0.72; Mo -0.46 1.55 -1.51; Mo 1.47 -0.51 0.20; Mo -1.45 -0.63 0.19; Mo 0.47 -0.92 -2.38; H 0.01 -0.33 1.43; H 2.80 -0.38 1.52; H -0.11 2.77 0.04; H -2.83 2.78 0.05; H -2.76 -0.86 1.48"}}, "deep": {"energy_over_that_on_the_face_eV": {"rev-vdW-DF2": 1.25, "RPBE": 1.21, "BEEF-vdW": 1.25, "r²SCAN+rVV10": 1.3, "range": "0.09 eV, 7% of their mean size", "signs": "agree"}, "in_rev-vdW-DF2": {"depth_Å": 3.84, "height_over_the_clean_face's_outermost_atoms_Å": -4.85, "nearest_neighbours_Å": {"Mo": [1.84, 1.85, 1.85, 1.85]}, "nearest_other_guest_Å": 6.09, "bader_charge_e": -0.48, "largest_move_of_a_film_atom_Å": 0.16, "strain_energy_of_the_film_without_its_guests_on_the_structures_mesh_eV": 0.42, "wavenumbers_cm-1": "1013 1437 1496"}}}, "barriers": {"rates": "By transition-state theory for one atom, at kT/h over the highest in free energy of the top and the two states, with no tunnelling or count of equivalent paths. Only that atom vibrates, harmonically and as in rev-vdW-DF2, with modes under 50 cm⁻¹ raised to that. At a top it has the two modes across its own motion.", "°C": [200, 300, 400], "from the face to the shallow state": {"route": "PET-MAD's route has 1 saddle. DFT tried the tops of 3 routes.", "inward": {"rev-vdW-DF2_zero_point_change_to_the_top_eV": 0.04, "rev-vdW-DF2_prefactor_at_300_°C_per_s": "9.0e+12"}, "outward": {"rev-vdW-DF2_zero_point_change_to_the_top_eV": -0.03, "rev-vdW-DF2_prefactor_at_300_°C_per_s": "1.0e+13"}}, "from the shallow state to the deep state": {"route": "PET-MAD's route has 8 saddles, of which DFT tried the highest 4. DFT tried the tops of 2 routes.", "inward": {"no_single_barrier_or_rate": "In rev-vdW-DF2 on the structures' mesh, the route passes a minimum 0.84 eV under this state, at a depth of -1.4 Å, from which it has to climb 1.32 eV. That minimum would hold the atom, and the top's height wouldn't give the time that this way takes.", "top_over_this_state_eV": {"rev-vdW-DF2": 0.47, "RPBE": 0.47, "BEEF-vdW": 0.48, "r²SCAN+rVV10": 0.51, "range": "0.04 eV, 8% of their mean size"}}, "outward": {"no_single_barrier_or_rate": "In rev-vdW-DF2 on the structures' mesh, the route passes a minimum 1.04 eV under this state, at a depth of -1.4 Å, from which it has to climb 0.84 eV. That minimum would hold the atom, and the top's height wouldn't give the time that this way takes.", "top_over_this_state_eV": {"rev-vdW-DF2": 0.3, "RPBE": 0.3, "BEEF-vdW": 0.31, "r²SCAN+rVV10": 0.33, "range": "0.03 eV, 10% of their mean size"}}, "top_in_rev-vdW-DF2": {"depth_Å": 0.98, "height_over_the_clean_face's_outermost_atoms_Å": -1.84, "nearest_neighbours_Å": {"Mo": [1.78, 1.79, 1.82, 2.22, 2.23]}, "nearest_other_guest_Å": 3.11, "bader_charge_e": -0.46, "largest_move_of_a_film_atom_Å": 0.18, "strain_energy_of_the_film_without_its_guests_on_the_structures_mesh_eV": 0.55, "wavenumbers_cm-1": "1300 1956"}, "minima_on_its_two_sides_in_rev-vdW-DF2": {"outer": {"is": "on the face", "depth_Å": -1.37, "eV_against_the_top_on_the_structures_mesh": -1.22}, "inner": {"is": "shallow", "depth_Å": 1.34, "eV_against_the_top_on_the_structures_mesh": -0.2}}}}, "doubts": ["Some of these results are doubtful; see the notes after them."], "notes_on_the_results": {"doubts": ["The top before the shallow state isn't on PET-MAD's lowest route, which gave none in DFT, so it may be too high. Its highest saddle lay under one of the two states.", "The top before the shallow state may be too high, as another route couldn't be settled in DFT. Its highest saddle lay under one of the two states."]}, "run_times": ["rev-vdW-DF2 single points on a crystal at several volumes in VASP (1 atoms): 353 s on 16 vCPUs (AMD EPYC).", "RPBE single points on a crystal at several volumes in VASP (1 atoms): 25 s on 16 vCPUs (AMD EPYC).", "BEEF-vdW single points on a crystal at several volumes in VASP (1 atoms): 420 s on 16 vCPUs (AMD EPYC).", "r²SCAN+rVV10 single points on a crystal at several volumes in VASP (1 atoms): 94 s on 16 vCPUs (AMD EPYC).", "a search with the learned potential PET-MAD, 9 runs (39 to 45 atoms): 16 to 1,580 s each on 16 vCPUs (AMD EPYC, Intel Xeon).", "rev-vdW-DF2 relaxation of a slab in VASP, with the learned potential PET-MAD choosing the steps, 20 runs (39 to 45 atoms): 547 to 1,804 s each on 16 vCPUs (AMD EPYC, Intel Xeon).", "rev-vdW-DF2 single point on a slab in VASP, with Bader's charges by critic2, 12 runs (39 to 45 atoms): 509 to 1,180 s each on 16 vCPUs (AMD EPYC, Intel Xeon).", "RPBE, BEEF-vdW and r²SCAN+rVV10 single points on a slab in VASP, 6 runs (39 to 45 atoms): 1,965 to 3,723 s each on 16 vCPUs (AMD EPYC).", "rev-vdW-DF2 test for spin in VASP (39 atoms): 1,044 s on 16 vCPUs (AMD EPYC).", "rev-vdW-DF2 test for spin, force constants of a guest, and single point without it in VASP, 6 runs (45 atoms): 1,904 to 2,569 s each on 16 vCPUs (AMD EPYC, Intel Xeon).", "rev-vdW-DF2 search for a saddle in VASP, with the learned potential PET-MAD choosing the steps, 10 runs (45 atoms): 723 to 1,547 s each on 16 vCPUs (AMD EPYC, Intel Xeon).", "rev-vdW-DF2 relaxations from a saddle's two sides in VASP, with the learned potential PET-MAD choosing the steps, 3 runs (45 atoms): 2,524 to 3,404 s each on 16 vCPUs (AMD EPYC).", "rev-vdW-DF2 band between two minima in VASP, with the learned potential PET-MAD choosing the steps, 2 runs (45 atoms): 4,834 to 7,204 s each on 32 vCPUs (AMD EPYC).", "rev-vdW-DF2 relaxation of a molecule, and its single points in four functionals, in VASP (2 atoms): 132 s on 16 vCPUs (AMD EPYC)."]}